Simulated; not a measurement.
{"formula": "Na2CePaTe4", "space_group": "P2/m", "property": "band gap", "method": {"name": "HSE06, without phonons or spin–orbit coupling", "program": "dft", "known_error": "In our tests HSE06 and r²SCAN disagreed on which magnets are half-metals, as on Co₂MnSi and Co₂FeSi, and we have no test of one spin's gap against measurement."}, "notes": ["HSE06 exaggerates a metal's splitting of the spins, and can make a half-metal of one that really has no such gap, or no moments.", "The calculation keeps the crystal's symmetry, so it could miss a gap that needs orbitals or charges to order, or atoms to pair.", "The remaining notes are on the crystal's structure and ground state.", "Few compounds of Pa have been made, so a missing competing phase is likelier than usual.", "r²SCAN leaves the 4f electron of trivalent Ce at the Fermi level, which can make an insulator a metal. A partly filled 4f shell has several states in r²SCAN, and a calculation can end in one that is up to 0.1 eV per atom above the lowest.", "A partly filled 5f shell has several states in r²SCAN, and a calculation can end in one that is up to 0.1 eV per atom above the lowest, with another gap and another ranking of the magnetic orders. In our tests, r²SCAN's volumes for metals with moments on uranium, plutonium or americium ran from 6% too small to 15% too large.", "The ground state's moments on protactinium are the spins alone, without the orbital moments that spin–orbit coupling brings. The real moments on protactinium, and their order, may be quite different, and in many such metals they vanish.", "DFT can miss strong correlation in the 5f bands of protactinium, so the real states at the Fermi level may be quite different.", "r²SCAN+rVV10 can give a metal moments that are too large, or that the real one lacks, and can choose the wrong order."], "caution": "Some of these results are doubtful; see the notes after them.", "values": {"band_gap_eV": 0.0, "gap_of_one_spin_eV": 2.09}, "structure": {"cell": {"a": 7.862, "b": 4.45, "c": 7.896, "beta": 108.73}, "sites": [["Na", "1a", 0, 0, 0], ["Na", "1e", 0.5, 0.5, 0], ["Ce", "1f", 0, 0.5, 0.5], ["Pa", "1g", 0.5, 0, 0.5], ["Te", "2m", 0.2542, 0, 0.7449], ["Te", "2n", 0.2553, 0.5, 0.256]], "relaxed_in": "r²SCAN+rVV10", "starting_structure": "a calculated one from the Alexandria database"}, "ground_state": {"method": "r²SCAN+rVV10", "program": "dft", "energy_above_hull_meV_per_atom": 21, "band_gap_eV": 0.0, "band_gap_with_spin_orbit_eV": 0.0, "magnetic_order": "ferromagnetic", "kind_of_order_is_decided_in_this_method": false}, "notes_on_the_results": {"notes": ["The valence and conduction bands overlap, by at least 0.39 eV.", "It is a half-metal in HSE06: the minority spin has a gap of 2.09 eV, with the Fermi level about 2.0 eV above the gap's lower edge.", "HSE06's state is the lower of two that were found with the d or f orbitals filled differently, by 3 meV per atom.", "In r²SCAN+rVV10 it is a half-metal too.", "The remaining notes are on the crystal's structure and ground state.", "The magnetic order is undecided, since an order that lay near or below parallel spins in rougher runs has no final run on this structure.", "Spin–orbit coupling takes the ground state's density of states at the Fermi level from 0.26 to 0.40 per eV per atom."]}, "run_times": {"this_property": ["HSE06 single point with band energies, 2 runs (8 atoms, 54 k-points, bands at 12 k-points, spin-polarised): 39 to 53 min each on 16 vCPUs.", "PBEsol+U single point, 3 runs (8 atoms, 12 k-points, spin-polarised): 22 s to 2.5 min each on 4 vCPUs (Intel Xeon), summing to 4.0 min.", "PBEsol+U search for the lowest filling of the orbitals (8 atoms, 12 k-points, spin-polarised, light settings): 5.8 min on 4 vCPUs (Intel Xeon).", "Together these used 25 vCPU-hours."]}}